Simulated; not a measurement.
{"step": "Ru(cymene)(chd)* → Ru(cyclo[C(CH(CH3)2)CHCHC(CH2)CHCH])(chd)* + H*", "covered_by": "CO*, 9 in the cell, or 5.7 a nm²", "abbreviations": {"cymene": "p-cymene, C10H14", "chd": "1,3-cyclohexadiene, C6H8"}, "face": "Ru(0001)", "about": "Part of a network of reactions for the thermal atomic layer deposition of Ru on itself. The slab was cut from the crystal at rev-vdW-DF2's lattice (a = 2.711, c = 4.276 Å), and is 6.4 Å thick, with its lowest 50% of atoms held. In rev-vdW-DF2's tests of this slab with Cl, CO and an adatom, a finer k-mesh than the energies' moved an energy of adsorption by up to 0.01 eV (0.5%), a wider cell (where the site was the same) by 0.01 eV (0.6%), and more held layers by 0.07 eV (3.3%), where the percentages are of those energies' mean size.", "method": "Plane-wave PAW DFT in our DFT code. rev-vdW-DF2 made the structures and vibrations, from starts that learned potentials proposed, and r²SCAN+rVV10, optB88-vdW and RPBE are single points on those structures. optB88-vdW is close kin to rev-vdW-DF2, so their agreement shows little. RPBE has no dispersion, so it binds large fragments too weakly, to the slab and to each other. A star marks what is adsorbed. Energies are electronic, with no zero-point energy unless they say so. PET-MAD ran with D3 dispersion. The slab is Ru100, with its lowest 50 atoms held, in a cell of 1.59 nm² by 27.5 Å, with a dipole correction. Its k-mesh is 2×2 shifted for structures and 3×3 shifted for energies, which are extrapolated from a Gaussian smearing of 0.2 eV. Each energy had a search for lower electronic states. rev-vdW-DF2's also tested for a magnet, and the other methods have spin only where it found one. In a bond or a structure the slab's atoms are marked (s) and the layer's (l), and z is from the slab's highest atom under the layer alone. Atoms count as bonded within 1.22 times the sum of their covalent radii plus 0.1 Å, and hollows of different stacking aren't told apart. Wavenumbers are with the slab held still, so by the reduced mass the stretch of a bond to one of its atoms is too low, by up to about half where that atom is much the lighter. The layer is held still too, so the stretch of a heavy atom's bond to one of its light atoms can be several times too low. The layer's copies are spectators, and whatever the equation names is added to them. Every structure has that same count, which stay whole on the slab but are arranged anew, and its energy is taken against the layer alone, as its own search arranged it, which needn't be the lowest way. What is added can squeeze the spectators into the rest of a small cell, which can cost more than on a wide face at this coverage. Only a metal atom that is added, bare or in a complex, may bond to spectators, and not if one of its ligands is their like. Any other bond to one counts as another species, and so as another step. Whether such a layer would form, or last at a process's temperature, isn't tested here. Each reactant and product is at its lowest found, in a cell of its own with the whole layer. But Ru(cymene)(chd)* was sought by landing the free molecule, so a lower form may lie behind a barrier. A path may pass through such a form, and the values still count from the given one.", "the_layer_alone_in_rev-vdW-DF2": {"copies_by_their_bonds": {"C to 1 Ru": 8, "C to 3 Ru": 1}}, "search": "The learned potential PET-MAD began 18 scans and 40 guesses with the bonds half made, tried tops in 64 further arrangements of the spectators, and refined the lowest. DFT tried 3 of its lowest paths, and a lower one may exist. Moves between sites, of the spectators too, are taken to be faster than the step.", "known_errors": ["Against 15 barriers of small molecules on Ru, Rh, Ir and NiAl, derived from measurements (three are those of functionals that match molecular beams, one of them RPBE), the mean absolute error was 0.41 eV (46% of the mean size) in rev-vdW-DF2, 0.50 (55%) in r²SCAN+rVV10, 0.35 (39%) in optB88-vdW and 0.16 (18%) in RPBE. On average rev-vdW-DF2 put the 7 from the gas 0.56 eV (77%) too low, the 5 splittings on the surface 0.29 eV (31%) too low and the 3 recombinations 0.28 eV (22%) too high. In rev-vdW-DF2, 29 differences between them of over 0.2 eV (0.87 on average) were 58% off, and 86% had the right sign. So rev-vdW-DF2 missed our pass mark (0.2 eV and 25%, with differences under 50% off and 85% right in sign). RPBE met it. Trends between faces are barely tested. No measured case had a halogen, a precursor or a large ligand, or was on Mo or a silicide.", "In all 26 whole reactions that were checked against tabulated enthalpies (of metal halides, carbonyls and RuO₄), all four methods put the way from the gaseous precursor to the film too far uphill, by a mean 1.6 to 1.9 eV a molecule (47% to 57% of the mean size). Their spread doesn't show this error, and how it's shared among the steps is unknown.", "That check is of clean faces. Among spectators only two values were checked, water's binding among O on Ru and CO's barrier to burning among O on Rh (with 0.44 of a layer, against the measured 0.5), and the mean absolute error was 0.18 eV (20% of the mean size) in rev-vdW-DF2, 0.33 (37%) in r²SCAN+rVV10, 0.18 (21%) in optB88-vdW and 0.27 (30%) in RPBE. These are too few for a pass.", "A lower arrangement may exist. A fragment that is no step's reactant has seldom had such a start.", "Of 161 random states and tops on covered faces, a search twice as long from another seed found one lower by over 0.1 eV for 29 (18%), by 1.12 eV at most, and only a higher one for 25. It found one for 1 of the 2 that had none.", "In 14 random cases with no spin in the narrower cells, VASP's r²SCAN+rVV10 gave the saddles' heights over their two ends within 0.008 eV of this program's on average (1.0% of their mean size), and 0.04 eV at worst."], "outcome": "The top is a saddle that was converged on DFT's forces, with a negative curvature along its mode. DFT relaxations from its two sides gave the structures before and after it. Those could stop at 0.05 eV/Å, so either may be a shelf and no true minimum.", "top_above_the_reactants_eV": {"covered": {"rev-vdW-DF2": 0.45, "r²SCAN+rVV10": 0.62, "optB88-vdW": 0.66, "RPBE": 0.81, "range": "0.36 eV, 57% of their mean size (0.21 eV without RPBE)"}, "clean": {"rev-vdW-DF2": 0.35, "r²SCAN+rVV10": 0.37, "optB88-vdW": 0.42, "RPBE": 0.42}}, "top_above_the_free_molecule_eV": {"covered": {"rev-vdW-DF2": -1.62, "r²SCAN+rVV10": -1.95, "optB88-vdW": -1.4, "RPBE": 2.61, "range": "4.56 eV, 241% of their mean size (0.55 eV without RPBE)", "signs": "differ, but only by RPBE's"}, "clean": {"rev-vdW-DF2": -1.49, "r²SCAN+rVV10": -1.97, "optB88-vdW": -1.34, "RPBE": 1.45}}, "rise_of_the_top_from_the_clean_face_eV": {"rev-vdW-DF2": -0.13, "r²SCAN+rVV10": 0.03, "optB88-vdW": -0.06, "RPBE": 1.16, "range": "1.29 eV, 374% of their mean size (0.16 eV without RPBE)", "signs": "differ, but only by RPBE's"}, "rates": {"about": "By transition-state theory, at kT/h over the highest in free energy of the top and the two sides, with no tunnelling, diffusion or count of equivalent paths. Where two fragments meet, a constant is per site, and is to be multiplied by both coverages. The adsorbate's atoms vibrate harmonically on a rigid slab, with imaginary modes and those under 50 cm⁻¹ raised to that, which understates the entropy of what is loosely bound. They leave out the layer's own vibrations and the entropy of its arrangements. The products apart have no energy here, so no rise to them is counted.", "°C": [200, 300, 400], "forward": {"rev-vdW-DF2_zero_point_change_to_the_top_eV": -0.14, "rev-vdW-DF2_prefactor_over_the_top_at_300_°C_per_s": "1.2e+13", "log10_rate_constant_per_s": {"rev-vdW-DF2": [9.7, 10.3, 10.8], "r²SCAN+rVV10": [7.9, 8.8, 9.5], "optB88-vdW": [7.4, 8.4, 9.2], "RPBE": [5.8, 7.1, 8.0], "range": [3.9, 3.2, 2.8], "range_without_RPBE": [2.3, 1.9, 1.6]}}, "from_the_gas": {"about": "Of an ideal gas that is trapped at every collision, and then either leaves or takes this step, on 15 sites a nm². It assumes a free way to where the path begins, which may be a ready hole in the layer, so the real chance may be orders of magnitude lower.", "collisions_per_site_and_s_at_10_Pa": [4500.0, 4100.0, 3800.0], "log10_chance_per_collision_if_the_way_in_is_free": {"rev-vdW-DF2": [0.0, 0.0, 0.0], "r²SCAN+rVV10": [0.0, 0.0, 0.0], "optB88-vdW": [0.0, 0.0, 0.0], "RPBE": [-32.6, -28.0, -24.7], "range": [32.6, 28.0, 24.7], "range_without_RPBE": [0.0, 0.0, 0.0]}}}, "in_rev-vdW-DF2": {"apart": {"Ru(cymene)(chd)*": "C to 1 Ru (×4)"}, "along_the_path": {"before": {"eV_against_the_top_on_the_structures_mesh": -0.2, "parting_C2–H5_Å": 1.14, "bonded": "H to 1 Ru (×2); C to 1 Ru (×4)"}, "top": {"eV_against_the_top_on_the_structures_mesh": 0.0, "parting_C2–H5_Å": 1.44, "bonded": "C to 1 Ru (×5); H to 1 Ru"}, "after": {"eV_against_the_top_on_the_structures_mesh": -0.54, "parting_C2–H5_Å": 2.33, "bonded": "C to 1 Ru (×5); H to 3 Ru"}}, "at_the_top": {"bonds_to_the_slab_Å": {"C2–Ru(s)": [2.33], "H5–Ru(s)": [1.71], "C7–Ru(s)": [2.27], "C11–Ru(s)": [2.42], "C22–Ru(s)": [2.49], "C24–Ru(s)": [2.23]}, "own_bonds_Å": {"Ru1–C6": 2.26, "C2–C6": 1.48, "Ru1–C7": 2.27, "C6–C7": 1.47, "Ru1–C9": 2.19, "C7–C9": 1.46, "Ru1–C11": 2.32, "C9–C11": 1.46, "C11–C12": 1.54, "C12–C14": 1.52, "C12–C18": 1.53, "Ru1–C22": 2.26, "C11–C22": 1.46, "Ru1–C24": 2.28, "C6–C24": 1.47, "C22–C24": 1.48, "Ru1–C26": 2.15, "Ru1–C28": 2.14, "C26–C28": 1.43, "Ru1–C30": 2.15, "C28–C30": 1.43, "C30–C32": 1.52, "C32–C35": 1.54, "Ru1–C38": 2.17, "C26–C38": 1.43, "C35–C38": 1.52}, "bader_charge_e": 0.18, "bader_charges_e": {"Ru1": 0.65, "C2": -0.12, "C6": -0.1, "C7": -0.19, "C9": -0.12, "C11": -0.12, "C12": 0.07, "C14": 0.02, "C18": 0.02, "C22": -0.17, "C24": -0.19, "C26": -0.1, "C28": -0.1, "C30": -0.1, "C32": 0.06, "C35": 0.05, "C38": -0.11}, "work_function_eV": {"the_layer_alone": 6.2, "with_it": 4.84}, "wavenumbers_cm-1": "841i 38 47 58 68 74 97 102 111 132 147 159 184 194 214 228 240 262 274 308 323 346 354 366 387 401 426 429 444 456 476 517 542 553 575 577 604 651 738 776 785 814 820 831 843 850 851 860 867 874 884 904 929 942 945 982 989 995 1002 1004 1053 1055 1088 1094 1103 1109 1123 1129 1148 1162 1165 1175 1218 1218 1237 1246 1266 1285 1301 1316 1344 1349 1364 1376 1387 1387 1407 1414 1419 1420 1425 1438 1444 1451 1455 1734 2450 2886 2908 2921 2953 2956 2961 2972 2979 3020 3031 3035 3036 3041 3047 3049 3068 3072 3075 3084 3100", "to_the_nearest_spectators_Å": ["H4–O(l) 2.30", "H8–O(l) 2.46", "H25–O(l) 2.50"], "structure_Å": "Ru1 0.00 0.00 3.94; C2 0.44 -2.77 2.26; H3 1.41 -2.95 2.74; H4 -0.38 -3.28 2.78; H5 0.75 -3.82 1.33; C6 0.20 -1.32 2.11; C7 -1.18 -0.80 2.17; H8 -1.97 -1.49 2.45; C9 -1.42 0.62 2.39; H10 -2.45 0.92 2.59; C11 -0.36 1.62 2.31; C12 -0.65 3.06 2.78; H13 -0.94 3.67 1.86; C14 0.58 3.77 3.33; H15 0.33 4.81 3.60; H16 1.39 3.84 2.57; H17 0.98 3.26 4.21; C18 -1.87 3.18 3.69; H19 -1.78 2.50 4.55; H20 -2.81 2.96 3.17; H21 -1.94 4.21 4.07; C22 0.99 1.09 2.22; H23 1.83 1.74 2.46; C24 1.30 -0.35 2.09; H25 2.29 -0.68 2.42; C26 -0.08 0.79 5.94; H27 -0.49 1.78 6.15; C28 -0.93 -0.36 5.83; H29 -2.01 -0.28 5.95; C30 -0.26 -1.55 5.40; H31 -0.90 -2.40 5.13; C32 1.10 -1.91 5.97; H33 0.97 -2.33 6.98; H34 1.55 -2.72 5.37; C35 2.03 -0.68 5.99; H36 2.89 -0.82 5.31; H37 2.47 -0.52 7.00; C38 1.28 0.58 5.58; H39 1.91 1.47 5.46; Ru(s) 0.20 -2.98 -0.05; Ru(s) -1.24 -0.63 -0.10; Ru(s) 0.16 1.72 -0.04; Ru(s) 1.51 -0.62 -0.11; O(l) -2.36 -4.42 2.54; O(l) -4.41 -1.67 2.69; O(l) 4.26 0.84 2.59"}}, "notes": ["In RPBE the reactant lies above the free molecule at this structure, so barriers and rates from that state mean little there."], "doubts": ["The barrier to getting through the layer from the gas has no estimate here, and may be what limits this step."], "run_times": ["a search for a fragment's layers with the learned potential PET-MAD (162 atoms): 6,387 s on 16 vCPUs (Intel Xeon).", "anneals by molecular dynamics, and relaxations with a learned potential, and not DFT (118 atoms): 121 s on one shared H100.", "relaxations with a learned potential, and not DFT (118 atoms): 3 s on one shared H100.", "rev-vdW-DF2 relaxation of a slab in our DFT code, 4 runs (118 atoms): 277 to 931 s each on 16 vCPUs (AMD EPYC, Intel Xeon).", "rev-vdW-DF2 single point on a slab in our DFT code, with a search for lower electronic states, 3 runs (118 atoms): 133 to 1,641 s each on 16 vCPUs (AMD EPYC, Intel Xeon).", "a search for a fragment's poses with the learned potential PET-MAD (139 atoms): 688 s on 16 vCPUs (AMD EPYC).", "a search for a step's saddles with the learned potential PET-MAD, 2 runs (139 to 157 atoms): 1,587 to 1,755 s each on 16 vCPUs (AMD EPYC).", "a search for a fragment's poses among spectators with the learned potential PET-MAD (157 atoms): 1,141 s on 16 vCPUs (Intel Xeon).", "rev-vdW-DF2 search for a saddle and its ends in our DFT code, with the learned potential PET-MAD choosing the steps (157 atoms): 3,230 s on 16 vCPUs (AMD EPYC).", "r²SCAN+rVV10 single point on a slab in our DFT code, with a search for lower electronic states, 2 runs (118 to 157 atoms): 462 to 658 s each on 16 vCPUs (AMD EPYC, Intel Xeon).", "optB88-vdW single point on a slab in our DFT code, with a search for lower electronic states, 2 runs (118 to 157 atoms): 174 to 309 s each on 16 vCPUs (AMD EPYC, Intel Xeon).", "RPBE single point on a slab in our DFT code, with a search for lower electronic states, 2 runs (118 to 157 atoms): 111 to 492 s each on 16 vCPUs (AMD EPYC, Intel Xeon).", "a run of our DFT code that needed more memory (157 atoms): 758 s on 16 vCPUs (Intel Xeon).", "rev-vdW-DF2 single point on a slab in our DFT code, with a search for lower electronic states (157 atoms): 468 s on 32 vCPUs (AMD EPYC).", "rev-vdW-DF2 force constants of an adsorbate by finite differences in our DFT code, 7 runs (157 atoms): 1,161 to 3,081 s each on 16 vCPUs (AMD EPYC, Intel Xeon)."]}